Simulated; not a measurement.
{"formula": "C10H13ClN2O4S", "space_group": "C2/m", "property": "band gap", "method": {"name": "HSE06, without phonons or spin–orbit coupling, but for the values that name the coupling", "program": "dft", "known_error": "In our tests on crystals of molecules or rare-gas atoms, HSE06's gap was 2 to 4.6 eV narrower than our G₀W₀'s and 3.8 narrower than one measured band gap, though 0.3 above one edge of absorption."}, "caution": "The crystal's structure or ground state is in some doubt; see the notes after the results.", "structure": {"cell": {"a": 16.165, "b": 6.643, "c": 12.29, "beta": 109.02}, "sites": [["C", "4i", 0.1256, 0, 0.4266], ["C", "4i", 0.1629, 0, 0.3402], ["C", "4i", 0.1808, 0, 0.5402], ["C", "4i", 0.2535, 0, 0.3656], ["C", "4i", 0.2718, 0, 0.5685], ["C", "4i", 0.3076, 0, 0.479], ["C", "4i", 0.2967, 0, 0.7719], ["C", "4i", 0.3387, 0, 0.9792], ["C", "8j", 0.1237, 0.309, 0.9574], ["H", "4i", 0.0553, 0, 0.4068], ["H", "4i", 0.2819, 0, 0.297], ["H", "4i", 0.2676, 0, 0.9546], ["H", "4i", 0.378, 0, 0.4991], ["H", "4i", 0.3938, 0, 0.6971], ["H", "8j", 0.026, 0.3833, 0.6861], ["H", "8j", 0.0525, 0.307, 0.9345], ["H", "8j", 0.1398, 0.2989, 0.878], ["H", "8j", 0.1508, 0.1775, 1.0102], ["O", "4i", 0.3604, 0, 0.8714], ["O", "4i", 0.4976, 0, 0.7056], ["O", "8j", 0.0842, 0.183, 0.6419], ["N", "4i", 0.2146, 0, 0.7667], ["N", "4i", 0.3264, 0, 0.6817], ["S", "4i", 0.1345, 0, 0.65], ["Cl", "4i", 0.0951, 0, 0.198]], "relaxed_in": "r²SCAN+rVV10", "starting_structure": "a measured one from the Crystallography Open Database"}, "values": {"band_gap_eV": 4.1, "gap_type": "direct", "valence_top_at": "Γ", "conduction_bottom_at": "Γ", "least_direct_gap_eV": 4.1, "band_gap_with_spin_orbit_eV": 4.1}, "ground_state": {"method": "r²SCAN+rVV10", "program": "dft", "energy_above_hull_meV_per_atom": 241, "band_gap_eV": 3.3, "magnetic_order": "none"}, "notes_on_the_results": {"notes": ["Spin–orbit coupling doesn't change the gap in r²SCAN on this structure, and so is taken not to change HSE06's.", "The remaining notes are on the crystal's structure and ground state.", "The crystal's relaxation moved far from the starting structure.", "Its volume ends 6% smaller than in the measured structure from which it began. The calculation leaves out thermal and zero-point expansion."]}, "run_times": {"this_property": ["HSE06 single point with band energies (62 atoms, 15 k-points, bands at 5 k-points): 40 s on 16 vCPUs (Intel Xeon).", "r²SCAN single point, 2 runs (62 atoms): 9 s (25 k-points) and 12 s (72 k-points) on 16 vCPUs.", "r²SCAN single point with band energies, 2 runs (62 atoms, 25 k-points): 18 s (bands at 28 k-points) and 42 s (bands at 51 k-points) on 16 vCPUs (Intel Xeon).", "r²SCAN+SOC single point with band energies (62 atoms, 25 k-points, with a search for the band edges over many further k-points): 52 s on 16 vCPUs (Intel Xeon).", "Together these used 46 vCPU-minutes.", "Of these, the runs added for a study of the band edges with spin–orbit coupling (methods run: r²SCAN, r²SCAN+SOC) used 35 vCPU-minutes.", "A calculation may also rest on runs that weren't added for it."]}}